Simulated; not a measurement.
{"formula": "Gd2B3C2", "space_group": "Cmmm", "property": "magnetic moments under pressure", "method": {"name": "r²SCAN, from cells of slightly less and more volume with the shape and atoms relaxed, at 0 K", "program": "dft", "known_error": "In our tests of r²SCAN on three strongly magnetic metals, the net moment's fall with pressure was within 12% of the measured one in two of them, but three times too small in YFe₂, and in 29 crystals whose d ln m/d ln V was 1 or more, another meta-GGA found no magnetic order in half, and typically differed by a factor of two in the rest."}, "notes": ["The remaining notes are on the crystal's structure and ground state.", "r²SCAN can choose the wrong magnetic order in a metal."], "values": {"log_moment_slope_with_log_volume": 0.04, "hydrostatic_bulk_modulus_GPa": 145}, "structure": {"cell": {"a": 3.431, "b": 13.664, "c": 3.719}, "sites": [["Gd", "4i", 0, 0.1342, 0], ["B", "2c", 0.5, 0, 0.5], ["B", "4j", 0, 0.2828, 0.5], ["C", "4j", 0, 0.395, 0.5]], "relaxed_in": "r²SCAN", "starting_structure": "a calculated one from the Materials Project"}, "ground_state": {"method": "r²SCAN", "program": "dft", "energy_above_hull_meV_per_atom": 0, "magnetic_order": "antiferromagnetic"}, "notes_on_the_results": {"notes": ["With 2% less and more volume (steps of 0.02 in ln V), and the shape and atoms relaxed, in the same magnetic order, the pressure changes by +3.03 and −2.78 GPa, which is a bulk modulus of 145 GPa. Each 1% of volume changes a by 0.39%, b by 0.23% and c by 0.38%.", "The integral of the spin density's size, which is 2.11 μB per atom, changes by −0.08% when squeezed and by +0.08% when stretched, so d ln m/d ln V is 0.04."]}, "run_times": {"this_property": ["r²SCAN relaxation in a fixed cell, 6 runs (14 atoms, 504 k-points, spin-polarised): from 20 s (2 steps) to 32 s (3 steps) on 16 vCPUs (AMD EPYC), summing to 2.7 min."]}}